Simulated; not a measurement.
{"formula": "Ge3TeSe2", "space_group": "P3m1", "property": "Raman spectrum", "method": {"name": "harmonic modes at Γ, from force constants by displacements in r²SCAN+rVV10, and Born charges and Raman tensors by perturbation theory in r²SCAN, with Placzek's formula for a powder's areas at 532 nm and 300 K, off resonance", "program": "The DFT code, with our own scripts for the modes, their symmetries and their areas", "known_error": "In our tests on 40 insulators, half of 110 measured Raman lines were met within 1.4%, and nine in ten within 7%."}, "notes": ["Strongest means of largest area. Widths aren't calculated, and a narrow line may stand taller.", "Only a few kinds of bond are examined in naming a mode's motion, so it may also stretch others.", "Polar modes are given at their transverse frequencies, with only the Raman area that is scattered within about 15 cm⁻¹ of those. Their longitudinal and oblique waves scatter at other frequencies, and are left out of the lines, the total and the shares.", "The values leave out spin–orbit coupling.", "The remaining notes are on the crystal's structure and ground state.", "Without spin–orbit coupling, a narrow gap in r²SCAN+rVV10 of a compound of Sb, Te, Hg or Tl can be too wide as well as too narrow.", "With spin–orbit coupling a gap in r²SCAN+rVV10 is usually too narrow, so it needn't be nearer the real one than the gap without."], "caution": "Some of these results are doubtful; see the notes after them.", "structure": {"cell": {"a": 4.007, "c": 10.456}, "sites": [["Ge", "1a", 0, 0, 0], ["Ge", "1b", "1/3", "2/3", 0.323], ["Ge", "1c", "2/3", "1/3", 0.6801], ["Te", "1a", 0, 0, 0.4702], ["Se", "1b", "1/3", "2/3", 0.8038], ["Se", "1c", "2/3", "1/3", 0.1246]], "relaxed_in": "r²SCAN+rVV10", "starting_structure": "a calculated one from the Open Quantum Materials Database"}, "values": {"lines_allowed_by_symmetry": 10, "strongest_line_cm-1": null, "strongest_line_percent_of_area": null, "strongest_line_efficiency_1e-9_per_cm_per_sr": null, "total_efficiency_1e-9_per_cm_per_sr": null, "lines": [{"frequency_cm-1": 56, "symmetry": "E", "area_percent_of_strongest": null, "kinetic_energy_and_motion": "Ge 56%, Te 26%, Se 18%"}, {"frequency_cm-1": 62, "symmetry": "E", "area_percent_of_strongest": null, "kinetic_energy_and_motion": "Ge 60%, Se 30%"}, {"frequency_cm-1": 78, "symmetry": "A1", "area_percent_of_strongest": null, "kinetic_energy_and_motion": "Te 42%, Ge 33%, Se 25%"}, {"frequency_cm-1": 89, "symmetry": "A1", "area_percent_of_strongest": null, "kinetic_energy_and_motion": "Se 59%, Ge 41%"}, {"frequency_cm-1": 99, "symmetry": "E", "area_percent_of_strongest": null, "kinetic_energy_and_motion": "Ge 52%, Se 43%; stretches Ge–Se"}, {"frequency_cm-1": 152, "symmetry": "E", "area_percent_of_strongest": null, "kinetic_energy_and_motion": "Ge 49%, Te 30%, Se 21%; stretches Ge–Te and Ge–Se"}, {"frequency_cm-1": 154, "symmetry": "E", "area_percent_of_strongest": null, "kinetic_energy_and_motion": "Se 56%, Ge 39%; stretches Ge–Se"}, {"frequency_cm-1": 161, "symmetry": "A1", "area_percent_of_strongest": null, "kinetic_energy_and_motion": "Ge 56%, Se 30%; stretches Ge–Se"}, {"frequency_cm-1": 202, "symmetry": "A1", "area_percent_of_strongest": null, "kinetic_energy_and_motion": "Ge 67%, Te 18%"}, {"frequency_cm-1": 203, "symmetry": "A1", "area_percent_of_strongest": null, "kinetic_energy_and_motion": "Ge 59%, Se 41%"}], "optical_modes_by_where_symmetry_allows_them": {"Raman and infrared": "5A1 + 5E"}, "mean_electronic_permittivity": 28.99}, "ground_state": {"method": "r²SCAN+rVV10", "program": "dft", "energy_above_hull_meV_per_atom": 55, "magnetic_order": "none"}, "notes_on_the_results": {"notes": ["In r²SCAN+rVV10 the least direct gap is only 0.63 eV, under our limit of 0.7 eV, below which a response of third order depends strongly on the gap, and may not be converged. So the lines' areas are unsettled, and nothing that rests on them counts as a value.", "By the unsettled areas, the line of largest area, at 99 cm⁻¹ and of symmetry E, has an efficiency of 1367774 × 10⁻⁹ per cm and steradian, and 85% of the area of all the transverse lines. Together, they have 1618475 × 10⁻⁹ per cm and steradian.", "For the three strongest lines by the unsettled areas, the sites with at least 15% of the kinetic energy are: Se1 (24%), Ge3 (19%), Se2 (19%), Ge2 (18%) and Ge1 (16%) in the E line at 99 cm⁻¹; Ge2 (23%), Ge3 (18%), Ge1 (15%) and Se1 (15%) in the A1 line at 161 cm⁻¹; Se1 (35%), Se2 (21%) and Ge3 (21%) in the E line at 154 cm⁻¹. An element's sites are numbered in the structure's order.", "With a least direct gap of only 0.63 eV in r²SCAN+rVV10, the Raman strengths are rough, and in our test a gap of 1.2 eV gave ZnO the wrong strongest line. They grow fast as a gap narrows, so any error in the gap shows in them, and a laser of 2.33 eV that is near the real gap, or above it, gives other strengths, by resonance.", "A separate calculation of its harmonic spectrum, by frozen waves, found no imaginary mode at its own wavevectors."]}, "run_times": {"this_property": ["r²SCAN+rVV10 finite-difference Γ-point phonons with their ground state (6 atoms, 243 k-points): 37 s on 16 vCPUs (AMD EPYC).", "r²SCAN DFPT permittivity and Born charges with their ground state (6 atoms, 243 k-points, 1,125-point k-mesh for the density and further k-points of its own for the field's response): 4.5 min on 4 vCPUs (AMD EPYC).", "r²SCAN DFPT Raman tensors and χ⁽²⁾ with their ground state (6 atoms, 108 k-points, 720-point k-mesh for the density and further k-points of its own for the field's response): 19 min on 16 vCPUs (AMD EPYC).", "Together these used 5.4 vCPU-hours."]}}